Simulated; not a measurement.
{"formula": "NdCo12B6", "space_group": "R-3m", "property": "surface energy and work function", "of": {"face": "(1 0 -1 1)", "terminations": ["2 Co, with Co at 0.29 Å beneath it as cut", "Nd, with 2 Co at 0.73 Å beneath it as cut"]}, "method": {"name": "r²SCAN on a slab", "program": "our DFT code", "known_error": "In our r²SCAN tests on four faces of Fe and Ni, work functions were 0.25 to 1.0 eV too low, and Fe's mean surface energy matched measurement; other magnets' are untested."}, "notes": ["The slab was started in the crystal's magnetic order, and no other was tried at the face.", "The surface stress is rough: in our test on one face of a metal, it went from 0.8 to 1.9 N/m with the mesh and the thickness.", "The moments are sizes, for each element's outermost atoms, however deep those lie. Each is within a sphere whose radius is about 0.4 of its atom's shortest bond, so a change in that bond at the face changes the value by that alone.", "The cut breaks 26.2 Co–Co (2.47 to 2.52 Å), 26.2 Nd–Co (3.11 to 3.23 Å), 11.6 Co–B (2.02 Å) and 8.7 Nd–B (3.03 Å) bonds per nm², for the two new faces together.", "The slab's two sides differ, so its energy and stress are their means, and any pair of numbers is in the order of the terminations.", "The slab is bare and stoichiometric. A learned potential (PET-OMat) chose its cut and starting positions, from which r²SCAN relaxed it, with its middle held. A reconstruction may have been missed, and no other thickness was tried.", "The remaining notes are on the crystal's structure and ground state.", "Nd is calculated as trivalent, with its 4f electrons held in the core, so their moment and levels are left out. Its PAW file is pslibrary's, regenerated with an added f projector that was set by agreement with VASP.", "r²SCAN can give a metal moments that are too large, or that the real one lacks, and can choose the wrong order."], "values": {"mean_surface_energy_J_per_m2": 2.52, "work_function_eV": [4.22, 3.28], "mean_tensile_surface_stress_averaged_over_directions_N_per_m": 1.6, "outer_atoms_move_out_from_slab_middle_A": [{"Co": -0.07}, {"Nd": -0.26}], "moment_within_spheres_of_topmost_atoms_μB": [{"Co": 1.4}, {"Co": 1.32}], "their_moment_within_spheres_in_the_crystal_μB": [{"Co": 0.47}, {"Co": 0.47}]}, "structure": {"cell": {"a": 9.386, "c": 7.391}, "sites": [["Nd", "3a", 0, 0, 0], ["Co", "18g", 0.3666, 0, 0.5], ["Co", "18h", 0.0914, 0.9086, 0.3694], ["B", "18h", 0.1479, 0.8521, 0.6227]], "relaxed_in": "r²SCAN", "starting_structure": "a calculated one from the Materials Project", "slab": {"atoms": 38, "thickness_A": 10.9, "surface_cell": {"a": 5.95, "b": 5.95, "gamma": 104.1}}}, "ground_state": {"method": "r²SCAN", "program": "our DFT code", "energy_above_hull_meV_per_atom": 0, "magnetic_order_without_4f_moments": "ferromagnetic"}, "notes_on_the_results": {"notes": ["Another cut of this face gives 2.53 J/m²."]}, "run_times": {"this_property": ["The learned potential PET-OMat, first guess at the structure, which DFT may not use (19 atoms): 9 s on 4 vCPUs (AMD EPYC).", "The learned potential PET-OMat, screening and relaxations of candidate slabs, 4 runs: from 42 s (at most 96 atoms, 1 face) to 3.5 min (at most 96 atoms, 10 faces) on 16 vCPUs (AMD EPYC), summing to 8.2 min.", "Our DFT code, r²SCAN relaxation in a fixed cell, 3 runs (spin-polarised, cell with vacuum): from 3.3 min (38 atoms, 49 k-points, 8 steps) to 9.0 min (76 atoms, 20 k-points, 11 steps) on 16 vCPUs, summing to 20 min.", "Our DFT code, r²SCAN relaxation in a fixed cell (57 atoms, 25 k-points, spin-polarised, cell with vacuum, 7 steps): 13 s on one H100 GPU.", "Our DFT code, r²SCAN single point, 6 runs (spin-polarised): from 82 s (19 atoms, 1,200 k-points) to 6.3 min (57 atoms, 80 k-points, cell with vacuum) on 16 vCPUs, summing to 25 min.", "Our DFT code, r²SCAN single point (19 atoms, 1,120 k-points, spin-polarised): 7 s on one H100 GPU.", "Our DFT code, r²SCAN single point (19 atoms, 1,216 k-points, spin-polarised): 8.7 min on 4 vCPUs (Intel Xeon Platinum 8488C).", "Together these used 15 vCPU-hours and 20 s of an H100.", "These runs were for 4 cuts of its faces together."]}}